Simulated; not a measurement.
{"formula": "YScS2", "space_group": "R3m", "property": "plasma frequency and Fermi velocity", "method": {"name": "r²SCAN", "program": "The DFT code and BoltzTraP2 26.3.1", "known_error": "In our tests on 28 metals, its plasma frequencies missed the measured ones by 13% in the median and were mostly too high, most of all in the magnets Fe and FeSn, at 1.7 and 2.6 times the measured."}, "notes": ["BoltzTraP2 interpolated the bands from 290 irreducible k-points. The sums over the Fermi surface are at 300 K, without spin–orbit coupling. The plasma frequency is Drude's, unscreened. All electrons are taken to have one mean free path λ, which isn't calculated. Correlations that make electrons heavier are left out."], "caution": "The crystal's structure or ground state is in some doubt; see the notes after the results.", "structure": {"cell": {"a": 3.728, "c": 19.581}, "sites": [["Y", "3a", 0, 0, 0], ["Sc", "3a", 0, 0, 0.178], ["S", "3a", 0, 0, 0.5808], ["S", "3a", 0, 0, 0.7615]], "relaxed_in": "r²SCAN", "starting_structure": "a calculated one from the Alexandria database"}, "values": {"plasma_frequency_eV": 1.82, "rms_fermi_velocity_1e5_m_per_s": 3.45, "resistivity_times_mean_free_path_1e-16_ohm_m2": 53.7, "lowest_plasma_frequency_eV": 1.43, "highest_plasma_frequency_eV": 1.99, "resistivity_times_mean_free_path_along_best_axis_1e-16_ohm_m2": 45.8, "resistivity_times_mean_free_path_along_worst_axis_1e-16_ohm_m2": 81.9}, "ground_state": {"method": "r²SCAN", "program": "dft", "energy_above_hull_meV_per_atom": 31, "magnetic_order": "none"}, "notes_on_the_results": {"notes": ["The plasma frequency is 1.99 eV in the ab plane and 1.43 along c, with a root mean square of 1.82. On their own k-mesh, these sums have 0.21 states per eV and atom at the Fermi level.", "The resistivity times λ is 45.8 × 10⁻¹⁶ Ω m² in the ab plane and 81.9 along c, with a harmonic mean of 53.7.", "The remaining notes are on the crystal's structure and ground state.", "Another structure of this formula, one from the Materials Project in space group R-3m, lies 9 meV per atom below the crystal."]}, "run_times": {"this_property": ["r²SCAN single point with band energies, 3 runs (4 atoms, 578 k-points): from 8 s (bands at 132 k-points) to 20 s (bands at 290 k-points) on 4 vCPUs (AMD EPYC), summing to 46 s.", "BoltzTraP2, band interpolation and Boltzmann transport, 2 runs (4 atoms, 3 bands): 4 s (132 irreducible k-points) and 5 s (290 irreducible k-points) on 4 vCPUs (AMD EPYC).", "Together these used 3.7 vCPU-minutes."]}}